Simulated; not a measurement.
{"formula": "AgScSe2", "space_group": "R3m", "property": "effective masses", "method": {"name": "r²SCAN without spin–orbit coupling or phonons, as the bare bands' conductivity masses, averaged over each edge's carriers at 300 K", "program": "The DFT code and BoltzTraP2 26.3.1", "known_error": "In our tests against HSE06 with spin–orbit coupling, r²SCAN's mean masses were 8% off for the electrons of 12 semiconductors and 13% off for the holes of nine, which were mostly too light."}, "notes": ["A carrier's mass is the harmonic mean over directions.", "The distance to the next band is the least at one k-point, among the states within 0.1 eV of the edge.", "Spin–orbit coupling splits a degenerate valence top, and can make the holes' density-of-states mass lighter.", "Coordinates of k are in the reciprocal axes of the conventional cell.", "The remaining notes are on the crystal's structure and ground state.", "r²SCAN puts Cu's and Ag's filled d levels too high, so such a compound's gap is typically 0.6 to 1.1 eV too narrow, and can close."], "caution": "The crystal's structure or ground state is in some doubt; see the notes after the results.", "values": {"electron_mass_mₑ": 0.72, "electron_masses_by_direction_mₑ": {"in the ab plane": 0.63, "along c": 1.0}, "electron_density_of_states_mass_mₑ": 2.2, "effective_density_of_conduction_states_at_300_K_per_cm3": 8.1e+19, "conduction_bottom_at": "zone-boundary point k = (0, 0.5, 1)", "distance_to_the_next_conduction_band_eV": 1.43, "hole_mass_mₑ": 0.52, "hole_masses_by_direction_mₑ": {"in the ab plane": 0.43, "along c": 0.89}, "hole_density_of_states_mass_mₑ": 0.87, "effective_density_of_valence_states_at_300_K_per_cm3": 2.1e+19, "valence_top_at": "Γ", "distance_to_the_next_valence_band_eV": 0.0}, "structure": {"cell": {"a": 3.925, "c": 21.397}, "sites": [["Ag", "3a", 0, 0, 0], ["Sc", "3a", 0, 0, 0.1481], ["Se", "3a", 0, 0, 0.407], ["Se", "3a", 0, 0, 0.8811]], "relaxed_in": "r²SCAN", "starting_structure": "a guess, made by putting other elements into another crystal's structure, and relaxing or resizing it with learned potentials"}, "ground_state": {"method": "r²SCAN", "program": "dft", "energy_above_hull_meV_per_atom": 8, "magnetic_order": "none"}, "notes_on_the_results": {"notes": ["Two bands meet at the valence top, to within 5 meV.", "The remaining notes are on the crystal's structure and ground state.", "Another structure of this formula, one from the Materials Project in space group P-3m1, lies 8 meV per atom below the crystal."]}, "run_times": {"this_property": ["r²SCAN single point with band energies, 6 runs (4 atoms, 108 k-points): from 8 s (bands at 66 k-points) to 17 s (bands at 320 k-points) on 4 vCPUs (AMD EPYC), summing to 78 s.", "BoltzTraP2, band interpolation and Boltzmann transport (4 atoms, 3 bands, 775 irreducible k-points): 48 s on 4 vCPUs (AMD EPYC).", "Together these used 8.4 vCPU-minutes."]}}